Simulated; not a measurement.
{"formula": "Cs3HgI3", "space_group": "R-3", "property": "electric field gradients and quadrupole couplings", "method": {"name": "r²SCAN+rVV10", "program": "dft", "known_error": "These runs use's own PAW data, which differ from the ground state's."}, "notes": ["The gradients are for atoms at rest. Vzz is the tensor's principal value of largest size. A coupling is the size of eQVzz/h, for the isotope's tabulated quadrupole moment Q (Stone, IAEA, INDC(NDS)-0833, 2021).", "Spin–orbit coupling is left out, which can move the gradients at and beside Hg and I. In our tests it moved some heavy elements' by next to nothing, and Bi's in Bi₂Se₃ by over half.", "We haven't compared a gradient at Hg with measurement, so the known error doesn't cover it.", "The remaining notes are on the crystal's structure and ground state.", "The gap in r²SCAN+rVV10 is typically 20 to 30% too narrow, by our tests.", "With spin–orbit coupling a gap in r²SCAN+rVV10 is usually too narrow, so it needn't be nearer the real one than the gap without."], "values": {"sites": {"Cs": {"Vzz_1e21_V_per_m2": -1.63, "asymmetry": 0.33, "isotope": "133Cs", "quadrupole_coupling_size_MHz": 0.135, "highest_NQR_line_MHz": 0.029}, "Hg": {"Vzz_1e21_V_per_m2": 1.36, "asymmetry": 0.0, "Vzz_axis": "along c", "isotope": "201Hg", "quadrupole_coupling_size_MHz": 12.7, "highest_NQR_line_MHz": 6.34}, "I": {"Vzz_1e21_V_per_m2": -0.87, "asymmetry": 0.3, "isotope": "127I", "quadrupole_coupling_size_MHz": 14.4, "highest_NQR_line_MHz": 4.25}}}, "structure": {"cell": {"a": 11.255, "c": 22.871}, "sites": [["Cs", "18f", -0.0007, 0.335, 0.0828], ["Hg", "6c", 0, 0, 0.3335], ["I", "18f", -0.0007, 0.332, 0.9166]], "relaxed_in": "r²SCAN+rVV10", "starting_structure": "a calculated one from the Alexandria database"}, "ground_state": {"method": "r²SCAN+rVV10", "program": "dft", "energy_above_hull_meV_per_atom": 141, "magnetic_order": "none"}, "run_times": {"this_property": ["r²SCAN+rVV10 single point with electric field gradients (14 atoms, 4×4×4 k-mesh): 81 s on 4 vCPUs (Intel Xeon)."]}}